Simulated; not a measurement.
{"formula": "Rh3VS4", "space_group": "P-43m", "property": "band gap", "method": {"name": "HSE06, without phonons or spin–orbit coupling", "program": "dft", "known_error": "In our tests HSE06 closed several narrow gaps, of up to 0.3 eV, and an optical one of 0.75 eV. A zero can also be false where the real crystal has a lower symmetry."}, "notes": ["The calculation keeps the crystal's symmetry, so it could miss a gap that needs orbitals or charges to order, or atoms to pair."], "values": {"band_gap_eV": 0.0}, "structure": {"cell": {"a": 5.461}, "sites": [["Rh", "3c", 0, 0.5, 0.5], ["V", "1b", 0.5, 0.5, 0.5], ["S", "4e", 0.2661, 0.2661, 0.2661]], "relaxed_in": "r²SCAN", "starting_structure": "a calculated one from the Alexandria database"}, "ground_state": {"method": "r²SCAN", "program": "dft", "energy_above_hull_meV_per_atom": 148, "band_gap_eV": 0.0, "magnetic_order": "none"}, "notes_on_the_results": {"notes": ["The bands touch, cross or nearly do, so any gap is under 0.05 eV.", "The band edges aren't followed once the gap has closed, so how far the bands overlap or have crossed is unknown."]}, "run_times": {"this_property": ["HSE06 single point with band energies, 2 runs (8 atoms, 5×5×5 k-mesh): 39 s (bands at 5 k-points) and 44 s (bands at 17 k-points) on 16 vCPUs (AMD EPYC).", "HSE06 single point (8 atoms, 5×5×5 k-mesh): 20 s on 16 vCPUs (AMD EPYC).", "Together these used 27 vCPU-minutes."]}}